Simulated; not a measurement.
{"formula": "AgAsBr4", "space_group": "C2/c", "property": "effective masses", "method": {"name": "r²SCAN+rVV10 without spin–orbit coupling or phonons, as the bare bands' conductivity masses, averaged over each edge's carriers at 300 K", "program": "The DFT code and BoltzTraP2 26.3.1", "known_error": "In our tests against HSE06 with spin–orbit coupling, r²SCAN's mean masses were 8% off for the electrons of 12 semiconductors and 13% off for the holes of nine, which were mostly too light."}, "notes": ["A carrier's mass is the harmonic mean over directions.", "The distance to the next band is the least at one k-point, among the states within 0.1 eV of the edge.", "Coordinates of k are in the reciprocal axes of the conventional cell.", "The remaining notes are on the crystal's structure and ground state.", "r²SCAN+rVV10 puts Cu's and Ag's filled d levels too high, so such a compound's gap is typically 1 to 2 eV too narrow, and can close."], "structure": {"cell": {"a": 7.85, "b": 15.463, "c": 6.729, "beta": 124.53}, "sites": [["Ag", "4e", 0, 0.0727, 0.25], ["As", "4e", 0, 0.5837, 0.25], ["Br", "8f", 0.2187, 0.3105, 0.7317], ["Br", "8f", 0.2486, 0.4349, 0.2322]], "relaxed_in": "r²SCAN+rVV10", "starting_structure": "a calculated one from the Alexandria database"}, "values": {"electron_mass_mₑ": 1.7, "electron_masses_by_direction_mₑ": {"at 14° from the normal to the ab plane": 1.0, "at 14° from a": 1.9, "along b": 3.4}, "electron_mass_within_layers_mₑ": 1.3, "electron_density_of_states_mass_mₑ": 2.7, "effective_density_of_conduction_states_at_300_K_per_cm3": 1.1e+20, "conduction_bottom_at": "near k = (0.1, 1, 0.2)", "distance_to_the_next_conduction_band_eV": 0.14, "hole_mass_mₑ": 0.61, "hole_masses_by_direction_mₑ": {"at 4° from the normal to the ab plane": 0.27, "along b": 1.3, "at 4° from a": 2.2}, "hole_mass_within_layers_mₑ": 0.49, "hole_density_of_states_mass_mₑ": 1.0, "effective_density_of_valence_states_at_300_K_per_cm3": 2.5e+19, "valence_top_at": "zone-boundary point k = (0, 1, 0)", "distance_to_the_next_valence_band_eV": 0.0}, "ground_state": {"method": "r²SCAN+rVV10", "program": "dft", "energy_above_hull_meV_per_atom": 24, "magnetic_order": "none"}, "run_times": {"this_property": ["r²SCAN+rVV10 single point with band energies, 6 runs (12 atoms, 36 k-points): from 12 s (bands at 53 k-points) to 37 s (bands at 320 k-points) on 16 vCPUs (Intel Xeon), summing to 2.4 min.", "r²SCAN+rVV10 single point with band energies (12 atoms, 36 k-points, bands at 1 k-point): 13 s on 4 vCPUs (Intel Xeon).", "BoltzTraP2, band interpolation and Boltzmann transport (12 atoms, 7 bands, 826 irreducible k-points): 35 s on 4 vCPUs (AMD EPYC).", "Together these used 42 vCPU-minutes."]}}